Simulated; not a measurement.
{"formula": "Y3Ga5", "space_group": "Pnma", "property": "Bader charges", "method": {"name": "r²SCAN, with Bader's analysis of the density", "program": "our DFT code", "known_error": "In our tests on over 100 crystals, our DFT code's and VASP's mean charges of an element differed by 0.01 e in the median, and by about 0.3 e at most, in perchlorates, where our DFT code's match a calculation with all the electrons."}, "notes": ["Sites are numbered by element in the order of the structure's list, and are given only where an element's atoms differ by 0.05 e or more.", "A Bader charge is not an oxidation state: in a salt it's usually smaller, and in an alloy it also counts how the atoms share the space.", "Our own script averages the atoms' charges, and gives any maximum of the density on a bond between two like atoms of a non-metal or metalloid to those atoms.", "Electrons between the atoms, as in an electride, count as an atom's unless the density has a maximum there."], "caution": "The crystal's structure or ground state is in some doubt; see the notes after the results.", "values": {"mean_charges_e": {"Y": 1.56, "Ga": -0.94}, "charges_of_unlike_sites_e": {"Ga1": -0.97, "Ga2": -0.87, "Ga3": -1.0, "Ga4": -0.93}, "mean_basin_volumes_Å3": {"Y": 16.7, "Ga": 23.7}}, "structure": {"cell": {"a": 11.437, "b": 9.62, "c": 6.13}, "sites": [["Y", "4c", 0.0785, 0.25, 0.149], ["Y", "8d", 0.1489, 0.5115, 0.6118], ["Ga", "4c", 0.0043, 0.25, 0.6286], ["Ga", "4c", 0.2539, 0.25, 0.819], ["Ga", "4c", 0.3031, 0.25, 0.4058], ["Ga", "8d", 0.0892, 0.5553, 0.1284]], "relaxed_in": "r²SCAN", "starting_structure": "a calculated one from the Materials Cloud three-dimensional crystals database, as copied in the data set Massive Atomic Diversity"}, "ground_state": {"method": "r²SCAN", "program": "our DFT code", "energy_above_hull_meV_per_atom": 30, "magnetic_order": "none"}, "notes_on_the_results": {"notes": ["The remaining notes are on the crystal's structure and ground state.", "Learned potentials relaxed some other structures of this formula and put them higher, and DFT didn't calculate them, so one may still be lower."]}, "run_times": {"this_property": ["Our DFT code, r²SCAN single point with Bader charges (32 atoms, 144 k-points): 51 s on 16 vCPUs (AMD EPYC)."]}}